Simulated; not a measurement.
{"formula": "SrPb2Br6·5H2O", "space_group": "C2/c", "property": "refractive index and optical absorption", "method": {"name": "r²SCAN by independent particles, moved to HSE06's gap, without excitons, local fields, phonons or spin–orbit coupling", "program": "dft", "known_error": "In our tests on 54 crystals with direct gaps over 1.2 eV, it missed the refractive index measured below the gap by 3% on average, while Abbe numbers were about a quarter too high, and absorption near the edge was often only half the measured."}, "notes": ["If p, d or f levels of Pb form a band edge, spin–orbit coupling mixes them, which can brighten a weak or forbidden transition, though not one that parity forbids.", "The onsets share the error of HSE06's gap. In our tests on 56 compounds of Tl, Pb or Bi, HSE06 without spin–orbit coupling missed the measured gap by 0.5 eV on average, and was usually too wide.", "If this is a halide perovskite, its gap with the coupling is far too narrow: in our tests by 0.5 eV with germanium, and in static cubic cells by 1.1 to 2.1 with tin and 1.5 with lead.", "Coordinates of k are in the reciprocal axes of the conventional cell.", "The remaining notes are on the crystal's structure and ground state.", "The gap in r²SCAN is typically 20 to 30% too narrow, by our tests.", "With spin–orbit coupling a gap in r²SCAN is usually too narrow, so it needn't be nearer the real one than the gap without."], "caution": "Some of these results are doubtful; see the notes after them.", "values": {"refractive_index_at_long_wavelengths": 1.95, "electronic_permittivity": 3.79, "refractive_index_at_589_nm": 2.01, "refractive_index_at_589_nm_by_polarisation": {"along b": 2.0, "nearly perpendicular to the bc plane": 2.02, "at 7° from c": 2.03}, "birefringence_at_long_wavelengths": 0.028, "birefringence_at_589_nm": 0.034, "abbe_number": 20, "onset_of_direct_absorption_at_1_per_μm_eV": 4.63, "onset_above_band_gap_eV": 0.12, "onset_of_direct_absorption_at_10_per_μm_eV": 4.75, "direct_absorption_at_589_nm_per_μm": 0, "efficiency_of_an_ideal_solar_cell_0.5_μm_thick_by_direct_absorption_percent": 0.0}, "structure": {"cell": {"a": 15.309, "b": 12.35, "c": 9.315, "beta": 114.67}, "sites": [["Sr", "4e", 0, 0.0128, 0.25], ["Pb", "8f", 0.1425, 0.4127, 0.9718], ["O", "4e", 0, 0.2169, 0.25], ["O", "8f", 0.0705, 0.0891, 0.5597], ["O", "8f", 0.1743, 0.076, 0.3112], ["H", "8f", 0.0548, 0.2644, 0.2731], ["H", "8f", 0.0524, 0.1652, 0.5491], ["H", "8f", 0.1405, 0.0915, 0.6128], ["H", "8f", 0.1796, 0.1123, 0.2222], ["H", "8f", 0.2095, 0.1215, 0.402], ["Br", "8f", 0.0668, 0.3712, 0.6077], ["Br", "8f", 0.1469, 0.1657, 0.9664], ["Br", "8f", 0.1935, 0.3688, 0.3166]], "relaxed_in": "r²SCAN", "starting_structure": "a calculated one from the Materials Project"}, "ground_state": {"method": "r²SCAN", "program": "dft", "energy_above_hull_meV_per_atom": 0, "magnetic_order": "none"}, "notes_on_the_results": {"notes": ["Every transition is moved up by 0.48 eV, which makes the least direct gap 4.59 eV, as in HSE06. The band gap in HSE06 is 4.51 eV, and without phonons nothing is absorbed between the two.", "The transition across r²SCAN's least direct gap, at the zone-boundary point k = (0.5, 0.5, 0), is weak: its Kane energy 2|p|²/m is 0.23 eV, as a mean over polarisations. That is summed over the 2 transitions within about 0.03 eV of the lowest. The first transition at that point whose mean Kane energy is 1 eV or more lies 0.16 eV higher.", "The polarisations' onsets lie close together: their spread, from where one reaches 1 per μm to where all do, is 0.07 eV.", "Up to 12 eV, the mean ε₂, smoothed, has peaks of 8.0 at 6.1 eV and 3.4 at 10.0 eV.", "Spin–orbit coupling, which is left out, narrows the least direct gap by 0.76 eV, and may move the onsets by as much."]}, "run_times": {"this_property": ["HSE06 single point with band energies (48 atoms, 9 k-points, bands at 6 k-points): 51 s on 32 vCPUs (AMD EPYC).", "r²SCAN single point with independent-particle optics, 2 runs (48 atoms, 24 k-points): 27 s (1 k-point for the optics, 99 empty bands) and 6.3 min (171 empty bands) on 16 vCPUs (AMD EPYC).", "Together these used 2.3 vCPU-hours."]}}